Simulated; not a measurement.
{"formula": "YNi2Cu4", "space_group": "I4/mmm", "property": "optical response and colour of a metal", "method": {"name": "r²SCAN", "program": "dft", "known_error": "In our tests on 21 metals, its reflectance near 633 nm missed the measured one by 4 percentage points in the median, but by 19 to 28 in copper, TiN and AuAl₂, and in an earlier test by 38 in VN."}, "notes": ["The spectrum is that of independent particles, without local fields or spin–orbit coupling. The free electrons' damping isn't calculated, but taken as 0.1 eV. The transitions between bands are smeared by 0.1 eV, and their lifetimes, which would smooth peaks and dips, are left out.", "A reflectance is a flat surface's at normal incidence, and the colour is that of its mirror reflection in daylight. They and ε are means over polarisations. The film is free-standing and has that mean ε, and the sunlight is AM1.5G. The sphere is far smaller than the wavelength, and a value for a range is a mean over photon energy.", "r²SCAN puts the filled d bands of Cu too high, so any transitions from them begin too low, in a true metal by some tenths of an eV.", "The lowest plasmon is taken as the first energy at which ε₁ rises through zero with an ε₂ under 2, or under 5 if that zero is sharp. The strongest peak of energy loss can lie far higher. Over 8 eV ε₁ often grazes zero, so the plasmon can be many eV wide, and another zero could have counted. Its energy hasn't been tested against measurement."], "structure": {"cell": {"a": 6.223, "c": 4.808}, "sites": [["Y", "2a", 0, 0, 0], ["Ni", "4d", 0, 0.5, 0.25], ["Cu", "8h", 0.3062, 0.3062, 0]], "relaxed_in": "r²SCAN", "starting_structure": "a calculated one from the Alexandria database"}, "values": {"unscreened_plasma_energy_of_free_electrons_eV": 4.13, "least_unscreened_plasma_energy_over_polarisations_eV": 3.12, "polarisation_of_plasmon_and_onset": "across c", "lowest_plasmon_eV": 10.97, "interband_onset_eV": null, "reflectance_percent": {"450 nm": 52, "550 nm": 55, "633 nm": 57, "650 nm": 58}, "permittivity_at_633_nm": {"ε1": -5.1, "ε2": 17}, "interband_ε2": {"0.5 eV": 83, "0.75 eV": 79, "1 eV": 51, "1.25 eV": 31, "1.5 eV": 22, "2 eV": 17, "3 eV": 13, "5 eV": 6.4}, "plasmonic_quality_−ε1/ε2_at_633_nm": 0.3, "colour_CIELAB": {"L*": 79, "a*": 1, "b*": 3, "C*": 4}, "sunlight_absorbed_by_an_opaque_piece_percent": 36, "daylight_through_a_10_nm_film_percent": 27, "width_of_hyperbolic_range_eV": 0.0, "absorption_of_a_small_sphere_in_water_um2_per_um3": {"400 to 700 nm": 18, "700 to 1350 nm": 4.7}, "mean_interband_ε2_from_800_to_2500_nm": 53}, "ground_state": {"method": "r²SCAN", "program": "dft", "energy_above_hull_meV_per_atom": 69, "magnetic_order": "none"}, "notes_on_the_results": {"notes": ["The free electrons' plasma energy is 4.13 eV (4.6 across c and 3.1 along c). The plasmon is given for light polarised across c, where the crystal conducts best. With the transitions between bands, the lowest plasmon lies at 10.97 eV, where that polarisation's ε₁ rises through zero and ε₂, with the free electrons' part, is 1.9.", "For light polarised across c, the ε₂ of the transitions between bands is already over 1 at 0.3 eV, the lowest energy that is looked at, so no onset is given. A clear window, in which it stays under 1 just above the plasmon, is looked for only where the plasmon lies under 5 eV.", "At 633 nm, depending on the polarisation, it reflects 59% across c and 53% along c, a contrast of 6 points.", "The absorption of a small sphere of it in water has no strong, clear peak between 0.5 and 5 eV, but rises to 77 μm² per μm³ by 5 eV. The sphere's plasmon needs ε₁ near −3.5 and a small ε₂.", "From 0.3 eV, the lowest energy that is looked at, to 0.72 eV, ε₁ is negative for one polarisation and positive for another. But to count as hyperbolic it has to be larger in size than ε₂ in both, and no such range is 0.05 eV wide. Within that stretch it comes nearest at 0.46 eV, where ε is −44 + 93i across c and 37 + 103i along c."]}, "run_times": {"this_property": ["r²SCAN single point with independent-particle optics (7 atoms, 9×9×9 k-mesh, 109 bands, k·p interpolation between the k-points): 98 s on 4 vCPUs (AMD EPYC)."]}}